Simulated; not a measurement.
{"formula": "C4H8CrO5", "space_group": "C2/c", "property": "refractive index and optical absorption", "method": {"name": "r²SCAN+U+rVV10 by independent particles, moved to HSE06's gap, without excitons, local fields, phonons or spin–orbit coupling", "program": "dft", "known_error": "We have no test on magnets, and in our tests on 54 other crystals with direct gaps over 1.2 eV, it missed the refractive index measured below the gap by 3% on average."}, "notes": ["In a magnet one shift for all transitions is crude, and those within an ion's own shell, which colour many such crystals, are missing.", "The onsets share the error of HSE06's gap. In our tests on 44 magnetic insulators of 3d metals, HSE06 missed the measured gap, mostly an edge of absorption, by 0.7 eV on average, and was usually too wide.", "Coordinates of k are in the reciprocal axes of the conventional cell.", "The remaining notes are on the crystal's structure and ground state.", "In our tests on oxides, the gap in r²SCAN with a U missed measured ones by 0.5 eV on average, and was about as often too wide as too narrow.", "r²SCAN+U+rVV10 can choose the wrong magnetic order, or give one to a crystal that really has none."], "structure": {"cell": {"a": 12.997, "b": 8.464, "c": 13.682, "beta": 116.8}, "sites": [["Cr", "8f", 0.0477, 0.0814, 0.4564], ["H", "8f", 0.061, 0.4916, 0.4177], ["H", "8f", 0.0953, 0.3936, 0.8259], ["H", "8f", 0.1195, 0.157, 0.3005], ["H", "8f", 0.1416, 0.3926, 0.2068], ["H", "8f", 0.1799, 0.4281, 0.6625], ["H", "8f", 0.1914, 0.2856, 0.3854], ["H", "8f", 0.1988, 0.4203, 0.9622], ["H", "8f", 0.2413, 0.3935, 0.1504], ["C", "8f", 0.0681, 0.2579, 0.9435], ["C", "8f", 0.1065, 0.4054, 0.9095], ["C", "8f", 0.1878, 0.0214, 0.688], ["C", "8f", 0.2113, 0.4577, 0.2021], ["O", "8f", 0.0096, 0.2717, 0.9962], ["O", "8f", 0.098, 0.1263, 0.9195], ["O", "8f", 0.1042, 0.0627, 0.1819], ["O", "8f", 0.1276, 0.212, 0.3667], ["O", "8f", 0.1876, 0.0899, 0.6054]], "relaxed_in": "r²SCAN+U+rVV10 (U = 1 eV on Cr)", "starting_structure": "a measured one from the Crystallography Open Database"}, "values": {"refractive_index_at_long_wavelengths": 1.61, "electronic_permittivity": 2.59, "refractive_index_at_589_nm": 1.63, "refractive_index_at_589_nm_by_polarisation": {"at 55° from a": 1.57, "along b": 1.62, "at 28° from c": 1.7}, "birefringence_at_long_wavelengths": 0.117, "birefringence_at_589_nm": 0.127, "abbe_number": 41, "onset_of_direct_absorption_at_1_per_μm_eV": 5.11, "onset_above_band_gap_eV": 0.88, "onset_of_direct_absorption_at_10_per_μm_eV": 5.2, "direct_absorption_at_589_nm_per_μm": 0, "efficiency_of_an_ideal_solar_cell_0.5_μm_thick_by_direct_absorption_percent": 0.0}, "ground_state": {"method": "r²SCAN+U+rVV10", "program": "dft", "energy_above_hull_meV_per_atom": 135, "magnetic_order": "antiferromagnetic"}, "notes_on_the_results": {"notes": ["Every transition is moved up by 1.25 eV, which makes the least direct gap 4.25 eV, as in HSE06. That is also its band gap, to within 0.02 eV.", "The transition across r²SCAN+U+rVV10's least direct gap, at the zone-boundary point k = (0.5, 0.5, 0), is forbidden or nearly so: its Kane energy 2|p|²/m is under 0.01 eV. No transition at that point up to 3.0 eV higher has a mean Kane energy of 1 eV.", "Direct absorption that is under 1 per μm, but can still matter in a thick piece, begins at the least direct gap of 4.25 eV.", "The polarisations' onsets lie close together: their spread, from where one reaches 1 per μm to where all do, is 0.07 eV.", "Up to 11 eV, the mean ε₂, smoothed by 0.1 eV, has 6 peaks, of which the lowest in energy and the most prominent are 0.78 at 5.3 eV, 2.0 at 6.1 eV, 3.2 at 8.2 eV and 2.1 at 10.1 eV."]}, "run_times": {"this_property": ["HSE06 single point with band energies (72 atoms, 15 k-points, bands at 5 k-points, spin-polarised): 1.8 min on 32 vCPUs (Intel Xeon).", "r²SCAN+U+rVV10 single point with independent-particle optics (72 atoms, 60 k-points, 30-point k-mesh for the optics, 323 bands, k·p interpolation between the k-points, spin-polarised): 5.5 min on 16 vCPUs (Intel Xeon).", "r²SCAN+U+rVV10 single point with independent-particle optics (72 atoms, 60 k-points, 1 k-point for the optics, 119 empty bands, spin-polarised): 11 min on 16 vCPUs (Intel Xeon).", "Together these used 5.3 vCPU-hours."]}}